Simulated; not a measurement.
{"formula": "CaPd2Ge", "space_group": "Cmcm", "property": "Bader charges", "method": {"name": "r²SCAN, with Bader's analysis of the density", "program": "our DFT code", "known_error": "In our tests on over 100 crystals, our DFT code's and VASP's mean charges of an element differed by 0.01 e in the median, and by about 0.3 e at most, in perchlorates, where our DFT code's match a calculation with all the electrons."}, "notes": ["A Bader charge is not an oxidation state: in a salt it's usually smaller, and in an alloy it also counts how the atoms share the space.", "Our own script averages the atoms' charges, and gives any maximum of the density on a bond between two like atoms of a non-metal or metalloid to those atoms.", "Electrons between the atoms, as in an electride, count as an atom's unless the density has a maximum there."], "caution": "The crystal's structure or ground state is in some doubt; see the notes after the results.", "values": {"mean_charges_e": {"Ca": 1.4, "Pd": -0.69, "Ge": -0.02}, "mean_basin_volumes_Å3": {"Ca": 13.5, "Pd": 22.3, "Ge": 16.7}}, "structure": {"cell": {"a": 4.017, "b": 10.396, "c": 7.161}, "sites": [["Ca", "4c", 0, 0.0592, 0.25], ["Pd", "8f", 0, 0.3472, 0.0542], ["Ge", "4c", 0, 0.7769, 0.25]], "relaxed_in": "r²SCAN", "starting_structure": "a calculated one from the Alexandria database"}, "ground_state": {"method": "r²SCAN", "program": "our DFT code", "energy_above_hull_meV_per_atom": 70, "magnetic_order": "none"}, "notes_on_the_results": {"notes": ["The remaining notes are on the crystal's structure and ground state.", "The crystal lies 70 meV per atom above another structure of this formula, one from Alexandria in space group Pnma."]}, "run_times": {"this_property": ["Our DFT code, r²SCAN single point with Bader charges (8 atoms, 576 k-points): 25 s on 4 vCPUs (AMD EPYC)."]}}